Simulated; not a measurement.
{"formula": "K3Ac2PuO6", "space_group": "C2/m", "property": "altermagnetism and spin splitting", "method": {"name": "r²SCAN+U (U = 1 eV on Pu)", "program": "dft", "known_error": "Its classing of a given order agreed with a second analysis for all 137 antiferromagnets in our tests, so it is as sure as the calculated order and structure."}, "notes": ["These values belong to the calculated collinear order, which may well not be the real one, and another order would have others.", "The values leave out spin–orbit coupling.", "The remaining notes are on the crystal's structure and ground state.", "The moments on plutonium are the spins alone, without the orbital moment, which opposes the spin and is usually as large or larger. The real moments on plutonium, and their order, may be quite different, or they may vanish. With five 5f electrons plutonium's real moment is about 1 μB at most, and with six it is zero, so a larger spin here doesn't mean a larger real moment.", "With spin–orbit coupling a gap in r²SCAN+U is usually too narrow, so it needn't be nearer the real one than the gap without.", "r²SCAN+U can choose the wrong magnetic order, or give one to a crystal that really has none."], "values": {"is_altermagnet": false, "largest_spin_moment_within_a_sphere_μB": 4.44}, "structure": {"cell": {"a": 6.542, "b": 11.299, "c": 6.62, "beta": 109.29}, "sites": [["K", "2a", 0, 0, 0], ["K", "4g", 0, 0.3387, 0], ["Ac", "4h", 0, 0.1667, 0.5], ["Pu", "2d", 0, 0.5, 0.5], ["O", "4i", 0.2449, 0, 0.6952], ["O", "8j", 0.2247, 0.3407, 0.6953]], "relaxed_in": "r²SCAN+U (U = 1 eV on Pu)", "starting_structure": "a calculated one from the Alexandria database"}, "ground_state": {"method": "r²SCAN+U", "program": "dft", "energy_above_hull_meV_per_atom": 11, "magnetic_order": "antiferromagnetic"}, "notes_on_the_results": {"notes": ["In the calculated order, spins are opposed in 2/3 of the Pu–Pu pairs at 6.53 Å and in all at 6.62 Å. The real crystal's pattern can be another.", "It isn't an altermagnet, since a translation takes one spin's atoms to the other's, which makes the two spins' bands the same at every k-point. None of the orders that were searched is one."]}}